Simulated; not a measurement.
{"material": "amorphous SiO₂/largely crystalline HfO₂ with an oxide layer of 75% Sn and 25% W", "family": "dipole layers between amorphous silica and largely crystalline hafnia", "design": {"dopant": "Sn", "codopant": "W", "share": 25}, "added_cations_1e14_per_cm2": {"Sn": 5.44, "W": 1.81}, "method": "Learned potentials made this structure. NEP89 quenched the two films, and PET-MAD relaxed them, and then, with every mass set to 25 u, melted the middle of the stack at 5000 K, held it at 3200 K for 4.5 ps, cooled it to 1400 K in 9 ps and then to 100 K, and relaxed it. r²SCAN at 500 eV (PAW, Γ point, dipole correction) then relaxed it for up to 12 steps, towards 0.12 eV/Å. Atoms tagged 0 stayed where the potentials put them, and those tagged 2 moved as one body. The undoped stacks' and crystalline oxides' values were calculated beforehand in the DFT code, with the same PAW files. A threshold shift is the vacuum step of a blank, which is the same stack with a layer of HfO₂, less this stack's.", "check_against_measurements": "This method missed its check: for six elements, differences between mean shifts were 0.32 V off, where 0.25 was allowed and predicting no change gives 0.44. That supports a large change's direction, and not its size. The other quantities are unchecked. No measured shift was compared for Sn. No measured shift was compared for W.", "limits": "There is no silicon channel, gate metal or fixed charge, and the layer was put at the interface by hand. The potentials have no explicit long-range electrostatics. PET-MAD's energies favour large dipoles more than r²SCAN's do, so it probably exaggerates differences between layers. The slab's free faces can set its gap. The melt's height is fixed by an assumed volume for each oxide, which the added thickness mostly repeats.", "note": "This is one small glass. Its step scatters from glass to glass by 0.6 to 1.2 V, depending on the layer, so only the mean of many is a prediction. A state's shares are as the DFT code divides it among the atoms, and another division would give other shares.", "zero_of_the_shifts": "The blank only adds HfO₂ to HfO₂, which should shift nothing, yet its vacuum step lies 0.26 ± 0.05 V from that of the stack with no layer, for an unknown cause. So the zero of these shifts is unsure by about that much, and those from the blank were mostly more negative than the measured ones. This layer's mean shift is negative from the blank and positive from the stack with no layer, so the calculation doesn't show which way it moves a threshold.", "threshold_shift_of_all_cells_V": {"mean": -0.111, "standard_error": 0.076, "cells": 116, "mean_from_the_stack_with_no_layer": 0.153}, "r2SCAN": {"vacuum_step_hafnia_less_silica_eV": -1.25, "slab_gap_eV": 2.914, "highest_filled_state_shares": {"Si": 0.0, "O": 0.95, "Hf": 0.05, "W": 0.0, "Sn": 0.0}, "lowest_empty_state_shares": {"Si": 0.03, "O": 0.44, "Hf": 0.03, "W": 0.45, "Sn": 0.06}, "threshold_shift_V": -0.832, "largest_force_left_eV_per_angstrom": 0.302, "dopants": {"Sn": {"effective_coordination_number": 5.26, "oxygen_bond_angstrom": 2.046, "share_of_its_oxygens_on_Si": 0.33, "share_of_its_oxygens_on_Hf": 0.62}, "W": {"effective_coordination_number": 4.36, "oxygen_bond_angstrom": 1.826, "share_of_its_oxygens_on_Si": 0.33, "share_of_its_oxygens_on_Hf": 0.56}}, "Si_O_Si_bridges": 42, "oxygens_on_one_Si": 12, "O_O_bonds": 0}, "structure_from_the_learned_potentials": {"cell_angstrom": [10.5, 10.5, 30.0], "elements": "Si Si Si O O Si O Si O O O O O Si O Si O Si O O O Si O O Si O O O O O Si Si Si O Si Si O Si O O O O Si O Si O O O O O Si Si O O O Si Si O O O Si O O Si O O O O O O O O Hf O O O Hf O O O O O O O O O O O Hf Hf O O O O Hf O Hf Hf Hf Hf Hf O O O O Hf O Hf O Hf Hf O O O O Hf O O Hf O Hf Hf Hf O O Hf Hf O Hf Hf O O O O Hf O O O O O O O O O W O O O O O O O O W Sn Sn O Sn O O Sn O O O O O Sn O O Sn", "tags": "10000010011110101010001000001111110011000001101000111111111011110110100012221221221222211111122111212121121212221121112221122111221221211122122111111111111111111111111111", "positions_angstrom": [[3.338, 6.337, 12.146], [4.351, 6.326, 9.036], [2.448, 8.462, 8.187], [2.838, 4.144, 6.347], [7.627, 9.33, 5.49], [5.653, 1.527, 7.937], [5.246, 0.602, 9.194], [7.677, 0.293, 6.184], [6.146, 0.677, 6.617], [0.124, 3.6, 13.113], [7.732, 6.485, 10.257], [3.966, 6.346, 10.645], [2.204, 7.494, 12.276], [7.079, 5.138, 6.29], [9.46, 0.542, 12.583], [1.261, 4.443, 6.597], [2.582, 4.138, 10.243], [0.442, 7.311, 6.538], [3.488, 10.349, 11.193], [1.574, 8.473, 6.804], [0.241, 3.421, 5.796], [9.214, 2.897, 6.112], [4.278, 1.04, 13.352], [8.537, 1.519, 5.453], [8.112, 7.9, 6.12], [5.745, 7.101, 8.878], [7.882, 7.853, 7.741], [10.353, 6.924, 7.989], [10.412, 3.769, 10.494], [8.452, 2.996, 11.908], [0.276, 7.376, 9.533], [8.506, 1.398, 11.568], [8.661, 6.989, 11.5], [0.985, 6.095, 10.201], [7.291, 6.694, 8.73], [4.309, 4.074, 7.026], [8.029, 7.86, 12.69], [0.072, 10.303, 13.526], [3.362, 9.729, 8.535], [4.557, 2.524, 7.338], [8.149, 4.062, 5.728], [8.451, 0.153, 7.602], [8.473, 1.536, 8.47], [1.578, 0.226, 13.08], [3.733, 0.304, 9.642], [7.405, 5.312, 7.881], [1.38, 8.528, 9.4], [3.285, 7.091, 8.102], [7.002, 2.208, 8.54], [9.685, 7.836, 5.685], [7.286, 8.159, 14.139], [9.681, 4.052, 11.917], [9.712, 7.889, 10.629], [2.751, 4.964, 12.848], [4.439, 6.661, 13.349], [1.468, 7.855, 13.681], [2.893, 0.76, 12.416], [8.907, 1.167, 10.012], [2.255, 8.237, 17.032], [4.376, 4.826, 8.46], [3.267, 2.782, 10.688], [2.448, 2.237, 11.971], [0.044, 0.035, 15.124], [1.107, 4.559, 9.779], [0.984, 4.418, 8.217], [2.947, 1.715, 9.489], [2.515, 8.786, 14.564], [9.368, 2.627, 7.71], [0.118, 8.688, 13.334], [7.318, 6.586, 5.555], [1.026, 5.926, 5.959], [5.529, 4.662, 6.1], [9.161, 8.015, 19.285], [3.848, 6.386, 22.724], [6.336, 1.139, 24.483], [3.848, 9.885, 22.726], [6.604, 2.596, 20.465], [6.378, 6.386, 22.527], [1.131, 6.382, 22.548], [0.532, 3.571, 18.554], [6.335, 4.637, 24.481], [3.536, 1.132, 24.544], [5.231, 1.146, 20.936], [8.775, 8.133, 24.547], [1.09, 4.632, 24.504], [6.335, 8.142, 24.477], [9.105, 2.879, 22.732], [4.825, 2.636, 11.148], [6.262, 9.864, 20.442], [4.192, 4.387, 19.108], [7.588, 8.332, 20.492], [10.331, 4.471, 20.839], [0.528, 9.127, 18.551], [6.377, 9.893, 22.523], [2.387, 6.383, 24.127], [5.581, 4.584, 20.795], [6.784, 2.726, 16.273], [1.118, 10.066, 16.71], [10.223, 1.13, 23.027], [4.197, 1.051, 17.956], [7.628, 9.884, 24.111], [2.391, 7.902, 19.933], [1.132, 9.884, 22.546], [7.099, 6.733, 14.912], [2.866, 4.231, 20.541], [2.387, 2.881, 24.127], [6.907, 1.096, 11.868], [10.22, 4.63, 23.029], [10.312, 8.41, 20.863], [7.628, 6.383, 24.114], [2.387, 9.883, 24.128], [9.104, 9.881, 22.73], [3.082, 2.872, 18.209], [2.813, 0.202, 19.341], [6.38, 2.882, 22.524], [1.227, 3.197, 20.446], [8.39, 3.02, 19.416], [5.794, 10.362, 18.573], [7.628, 2.88, 24.113], [3.535, 8.133, 24.543], [4.966, 4.635, 23.008], [1.488, 2.746, 16.946], [9.305, 4.687, 18.757], [1.132, 2.877, 22.545], [3.851, 2.884, 22.728], [6.391, 6.58, 20.391], [1.373, 9.81, 20.34], [7.957, 4.619, 17.234], [4.965, 8.137, 23.005], [4.968, 1.135, 23.007], [5.069, 9.562, 16.384], [1.091, 8.134, 24.504], [8.774, 4.63, 24.545], [7.385, 7.752, 17.687], [10.221, 8.133, 23.029], [5.524, 5.931, 18.629], [0.212, 1.132, 20.476], [0.216, 1.187, 17.601], [1.092, 1.134, 24.504], [8.778, 1.129, 24.546], [8.619, 9.746, 18.376], [9.105, 6.382, 22.735], [3.534, 4.634, 24.542], [2.764, 5.738, 18.202], [5.693, 2.117, 12.872], [5.722, 4.45, 16.014], [5.132, 8.134, 20.856], [7.822, 1.272, 17.185], [5.155, 1.791, 16.386], [5.502, 2.781, 18.802], [2.839, 3.989, 15.384], [5.871, 8.853, 13.703], [5.308, 3.825, 13.308], [1.803, 7.207, 18.419], [4.375, 5.061, 14.652], [9.106, 1.14, 18.883], [0.048, 6.523, 18.439], [7.051, 9.701, 16.955], [4.56, 6.669, 15.974], [9.256, 5.604, 12.114], [1.244, 4.626, 14.303], [7.747, 0.849, 20.415], [2.551, 0.884, 16.568], [0.298, 3.842, 15.869], [6.815, 2.07, 14.318], [8.27, 6.078, 19.731], [4.426, 8.373, 14.932], [1.064, 6.568, 14.568], [7.968, 9.221, 15.198], [6.559, 6.161, 16.786]]}, "structure_after_r2SCAN": {"cell_angstrom": [10.5, 10.5, 30.0], "elements": "Si Si Si O O Si O Si O O O O O Si O Si O Si O O O Si O O Si O O O O O Si Si Si O Si Si O Si O O O O Si O Si O O O O O Si Si O O O Si Si O O O Si O O Si O O O O O O O O Hf O O O Hf O O O O O O O O O O O Hf Hf O O O O Hf O Hf Hf Hf Hf Hf O O O O Hf O Hf O Hf Hf O O O O Hf O O Hf O Hf Hf Hf O O Hf Hf O Hf Hf O O O O Hf O O O O O O O O O W O O O O O O O O W Sn Sn O Sn O O Sn O O O O O Sn O O Sn", "tags": "10000010011110101010001000001111110011000001101000111111111011110110100012221221221222211111122111212121121212221121112221122111221221211122122111111111111111111111111111", "positions_angstrom": [[3.282, 6.307, 12.095], [4.351, 6.326, 9.036], [2.448, 8.462, 8.187], [2.838, 4.144, 6.347], [7.627, 9.33, 5.49], [5.653, 1.527, 7.937], [5.25, 0.59, 9.183], [7.677, 0.293, 6.184], [6.146, 0.677, 6.617], [0.021, 3.639, 13.251], [7.751, 6.391, 10.225], [3.968, 6.34, 10.632], [2.22, 7.532, 12.205], [7.079, 5.138, 6.29], [9.482, 0.608, 12.547], [1.261, 4.443, 6.597], [2.606, 4.148, 10.189], [0.442, 7.311, 6.538], [3.485, 10.377, 11.191], [1.574, 8.473, 6.804], [0.241, 3.421, 5.796], [9.214, 2.897, 6.112], [4.304, 1.125, 13.332], [8.537, 1.519, 5.453], [8.112, 7.9, 6.12], [5.745, 7.101, 8.878], [7.882, 7.853, 7.741], [10.353, 6.924, 7.989], [10.474, 3.765, 10.577], [8.434, 3.034, 11.891], [0.286, 7.373, 9.514], [8.51, 1.437, 11.538], [8.663, 6.977, 11.424], [0.98, 6.097, 10.202], [7.291, 6.694, 8.73], [4.309, 4.074, 7.026], [7.953, 7.921, 12.491], [0.083, 10.323, 13.439], [3.362, 9.729, 8.535], [4.557, 2.524, 7.338], [8.149, 4.062, 5.728], [8.451, 0.153, 7.602], [8.473, 1.536, 8.47], [1.606, 0.295, 13.094], [3.735, 0.311, 9.634], [7.405, 5.312, 7.881], [1.386, 8.527, 9.401], [3.285, 7.091, 8.102], [7.002, 2.208, 8.54], [9.685, 7.836, 5.685], [7.23, 8.16, 13.929], [9.682, 4.074, 11.962], [9.685, 7.895, 10.556], [2.602, 4.972, 12.743], [4.366, 6.603, 13.314], [1.426, 7.877, 13.565], [2.926, 0.82, 12.408], [8.943, 1.195, 9.998], [2.78, 8.199, 16.868], [4.376, 4.826, 8.46], [3.277, 2.788, 10.635], [2.447, 2.274, 11.928], [0.048, -0.095, 15.051], [1.117, 4.56, 9.782], [0.984, 4.418, 8.217], [2.932, 1.707, 9.454], [2.452, 8.797, 14.507], [9.368, 2.627, 7.71], [0.12, 8.723, 13.137], [7.318, 6.586, 5.555], [1.026, 5.926, 5.959], [5.529, 4.662, 6.1], [9.573, 7.868, 18.974], [4.292, 6.27, 22.432], [6.779, 1.023, 24.191], [4.292, 9.769, 22.433], [7.086, 2.53, 20.167], [6.822, 6.27, 22.234], [1.574, 6.266, 22.255], [1.001, 3.407, 18.349], [6.778, 4.521, 24.188], [3.98, 1.016, 24.252], [5.714, 1.083, 20.605], [9.219, 8.017, 24.254], [1.534, 4.516, 24.211], [6.779, 8.026, 24.184], [9.549, 2.763, 22.439], [4.828, 2.635, 11.074], [6.748, 9.751, 20.174], [4.622, 4.243, 18.797], [8.048, 8.183, 20.223], [10.798, 4.382, 20.583], [0.908, 8.955, 18.259], [6.821, 9.776, 22.23], [2.831, 6.267, 23.834], [6.002, 4.465, 20.517], [6.98, 2.707, 16.391], [1.376, 9.891, 16.41], [10.666, 1.014, 22.734], [4.43, 0.546, 17.515], [8.072, 9.768, 23.819], [2.763, 7.748, 19.714], [1.576, 9.768, 22.253], [7.156, 6.706, 14.666], [3.336, 4.067, 20.242], [2.831, 2.765, 23.834], [6.92, 1.089, 11.798], [10.664, 4.514, 22.737], [10.712, 8.264, 20.567], [8.072, 6.267, 23.821], [2.831, 9.767, 23.835], [9.548, 9.765, 22.437], [3.555, 2.641, 17.925], [3.17, 0.004, 19.074], [6.824, 2.766, 22.231], [1.652, 3.09, 20.21], [8.885, 2.941, 19.019], [6.192, 10.23, 18.316], [8.072, 2.764, 23.82], [3.979, 8.017, 24.25], [5.41, 4.519, 22.715], [1.931, 2.655, 16.743], [9.781, 4.576, 18.184], [1.576, 2.761, 22.252], [4.294, 2.768, 22.435], [6.851, 6.445, 20.108], [1.715, 9.678, 20.09], [8.252, 4.602, 16.856], [5.409, 8.021, 22.713], [5.411, 1.019, 22.714], [5.19, 9.471, 16.273], [1.535, 8.018, 24.211], [9.218, 4.514, 24.252], [7.712, 7.7, 17.378], [10.665, 8.017, 22.736], [5.866, 5.896, 18.395], [0.625, 0.995, 20.232], [0.633, 1.074, 17.367], [1.535, 1.018, 24.211], [9.221, 1.013, 24.253], [9.012, 9.632, 18.113], [9.549, 6.266, 22.442], [3.978, 4.518, 24.249], [3.165, 5.596, 17.939], [5.752, 2.164, 12.808], [5.863, 4.38, 15.919], [5.605, 8.029, 20.557], [8.169, 1.145, 16.901], [5.41, 1.669, 16.278], [6.227, 2.956, 18.405], [2.948, 3.908, 15.208], [5.771, 8.809, 13.598], [5.392, 3.927, 13.12], [2.24, 7.088, 18.174], [4.522, 5.002, 14.575], [9.526, 1.038, 18.584], [0.484, 6.407, 18.084], [7.39, 9.653, 16.734], [4.733, 6.598, 15.859], [9.281, 5.641, 12.115], [1.258, 4.68, 14.307], [8.209, 0.774, 20.123], [2.798, 0.708, 16.192], [0.512, 3.982, 16.041], [6.795, 2.124, 14.256], [8.694, 5.919, 19.276], [4.386, 8.292, 14.881], [1.011, 6.628, 14.502], [7.999, 9.241, 14.89], [6.808, 6.111, 16.555]]}, "run_times": ["melt and quench of 2 cells with the learned potential PET-MAD, 64 runs (170 atoms): 2,104 to 5,144 s each on 4 vCPUs (AMD EPYC, Intel Xeon).", "r²SCAN relaxation, 128 runs (170 atoms): 124 to 938 s each on 16 vCPUs (AMD EPYC, Intel Xeon).", "HSE06 single point, 3 runs (170 atoms): 432 to 1,078 s each on 16 vCPUs (AMD EPYC, Intel Xeon)."]}